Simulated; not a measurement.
{"formula": "BaFe2Se3", "space_group": "Pnma", "property": "relaxed structure and ground state", "method": {"name": "rev-vdW-DF2", "program": "VASP 6.6.1", "in_general": "The crystal is relaxed with density functional theory in VASP, a plane-wave PAW code, using rev-vdW-DF2, a nonlocal van der Waals functional, with spin. DFT starts from a learned potential's guess (PET-MAD or PET-OMat) where that lies near the starting structure, and from the starting structure too where the guess goes far. A few collinear magnetic orders are tried wherever a moment survives, and the relaxation keeps the starting symmetry unless such an order lowers it. All this is at 0 K, for perfectly ordered crystals, without zero-point energy, spin–orbit coupling or a Hubbard U. VASP gives the energies, forces and stresses, and our own optimiser moves the atoms and the cell, with the stress corrected for the finite cutoff.", "caveats": ["This functional's exchange is a GGA's, which makes a magnetic insulator's gap far too narrow, or closes it. In our test rev-vdW-DF2 gave NiCl₂ 1.0 eV, where HSE06 gave 4.2.", "The ground state's runs didn't search the filling of the open d or f shell, so a state of lower energy, perhaps with a gap, may have been missed."]}, "notes": ["This functional's exchange is a GGA's, which makes a magnetic insulator's gap far too narrow, or closes it. In our test rev-vdW-DF2 gave NiCl₂ 1.0 eV, where HSE06 gave 4.2."], "values": {"volume_Å3_per_atom": 23.39, "density_g_per_cm3": 5.75, "formation_energy_eV_per_atom": -0.87, "band_gap_eV": 0.06, "least_direct_gap_eV": 0.06, "magnetic_order": "antiferromagnetic", "net_spin_moment_μB_per_formula_unit": 0.0, "largest_atomic_spin_moment_μB": 2.27}, "structure": {"cell": {"a": 11.587, "b": 5.354, "c": 9.049}, "sites": [["Ba", "4c", 0.1839, 0.25, 0.0258], ["Fe", "8d", 0.0072, 0.0016, 0.3498], ["Se", "4c", 0.1181, 0.25, 0.5105], ["Se", "4c", 0.3529, 0.25, 0.7343], ["Se", "4c", 0.3959, 0.25, 0.3135]], "relaxed_in": "rev-vdW-DF2", "starting_structure": "a measured one from the Crystallography Open Database", "before_relaxation": {"space_group": "Pnma", "cell": {"a": 12, "b": 5.471, "c": 9.216}, "sites": [["Ba", "4c", 0.1841, 0.25, 0.0106], ["Fe", "8d", 0.0053, 0.0007, 0.3546], ["Se", "4c", 0.1273, 0.25, 0.5071], ["Se", "4c", 0.3569, 0.25, 0.7305], ["Se", "4c", 0.3981, 0.25, 0.3174]]}}, "measured": ["Measured at 300 K: a = 12.000 Å, b = 5.471 Å and c = 9.216 Å (Caron et al., Physical Review B, 2011; COD 1504313). The relaxed volume is 7.2% smaller. In the measured cell, the relaxed fractional coordinates put every atom within 0.14 Å of its measured place. One Ba atom's 2 nearest Fe in the measured crystal lie at a mean of 4.06 Å, and in the relaxed one the same atoms lie at a mean of 3.82 Å. Either the calculation or the measurement may be at fault, since published coordinates are often much less sure than the cell."], "notes_on_the_results": {"notes": ["Relaxed BaFe₂Se₃: space group Pnma, 24 atoms in the primitive cell, 23.39 Å³ per atom, 5.75 g/cm³", "Neighbours: Ba has 9 Se at 3.28 to 3.64 Å. Fe has 4 Se (3 at 2.35 and 1 at 2.37 Å) and 3 Fe (1 at 2.66, 1 at 2.69 and 1 at 2.72 Å) [FeSe₄ tetrahedron, angles 103 to 115°]. Se1 has 4 Fe at 2.35 Å and 2 Ba at 3.53 Å. Se2 has 2 Fe at 2.35 Å (70° apart) and 3 Ba (1 at 3.28 and 2 at 3.30 Å). Se3 has 2 Fe at 2.37 Å (68° apart) and 4 Ba (2 at 3.42, 1 at 3.58 and 1 at 3.64 Å). The shortest Ba–Fe distance is 3.82 Å.", "Formation energy: −0.870 eV per atom, from bcc Ba (space group Im-3m), ferromagnetic bcc Fe (space group Im-3m) and trigonal Se (space group P3_121).", "Magnetism: antiferromagnetic, with no net moment. Spins are opposed in all of the Fe–Fe pairs at 2.66 Å and in all at 2.69 Å. The moments within atomic spheres, whose radii are about 0.4 of each atom's shortest bond and so grow with it, are Fe ±2.27 μB.", "This is the lowest state found from 36 collinear starts. On one structure close to the final one, rougher runs with fewer k-points give the states these energies in meV per Fe, by the share of Fe–Fe pairs that are opposed: this order (all at 2.66 Å, all at 2.69 Å, none at 2.72 Å, none at 6.02 Å and half at 6.07 Å), −219; all at 2.66 Å, all at 2.69 Å, none at 2.72 Å, none at 6.02 Å and none at 6.07 Å, −214; all at 2.66 Å, all at 2.69 Å, none at 2.72 Å, none at 6.02 Å and all at 6.07 Å, −212; all at 2.66 Å, all at 2.69 Å, all at 2.72 Å, all at 6.02 Å and none at 6.07 Å, −115; parallel, 0. With each relaxed and with the full k-points, this state lies 164 meV per Fe below parallel spins. The list leaves out further states, from −113 up.", "Band gap (rev-vdW-DF2): 0.06 eV, direct. That is in the zone of the magnetic cell, which is twice as large as the crystal's primitive cell and folds its bands."]}, "run_times": {"this_calculation": ["VASP, rev-vdW-DF2 single point, 42 runs: from 2.2 min (24 atoms, 54 k-points, light settings) to 76 min (48 atoms, 48 k-points, spin-polarised) on 32 vCPUs, summing to 8.3 h.", "The learned potential PET-OMat, finite-difference Hessian to precondition DFT's relaxation, 6 runs (24 atoms): 9 to 21 s each on 4 vCPUs, summing to 83 s.", "VASP, rev-vdW-DF2 relaxation, 6 runs (24 atoms): from 26 min (54 k-points, 7 steps) to 2.3 h (40 k-points, spin-polarised, 10 steps) on 32 vCPUs, summing to 6.3 h.", "VASP, rev-vdW-DF2 single point with band energies (48 atoms, 48 k-points, bands at 82 k-points, spin-polarised): 7.2 h on 32 vCPUs (AMD EPYC).", "Together these used 700 vCPU-hours."]}}